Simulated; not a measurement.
{"material": "amorphous Zr₅₄Ba₄₆ oxide", "family": "amorphous high-κ oxides", "design": {"base": "Zr", "second": "Ba", "second_percent": 46, "third": null, "third_percent": 0, "fourth": null, "fourth_percent": 0, "nitrogen": 0}, "nominal_atomic_percent": {"Ba": 18.11, "O": 60.63, "Zr": 21.26}, "method": "One cell of this glass, which learned potentials quenched from the melt and DFT then relaxed. One cell's values scatter about the glass's. Springs kept the hot anions from pairing. So fast a quench leaves more disorder than a real glass has, and the composition may really crystallise or unmix. VASP then calculated the cells in r²SCAN+rVV10 at one k-point, without spin. A cell counts as relaxed if no force is over 0.15 eV/Å. A learned potential proposes how the ions follow a strain or a field, and directions in which it slides are pinned. That can leave one cell's modulus a fifth too high. The moduli are Voigt's averages, an upper bound. Neighbours are counted within 1.32 times the cation's usual distance to its three nearest anions, and their means are over the cations. The mean bond length averages each kind of bond's median. The formation energy is from the elements' crystals and molecules, whose runs had their own cutoff and k-meshes, with no correction. The electrons' responses are plain r²SCAN's. The spectrum is of independent electrons on a finer mesh, with the empty bands raised by HSE06's shift. Tauc's line is fitted where α is 30,000 to 200,000 per cm, and no gap is given where it ends well below the cells' lowest transitions. The index is at 633 nm, from ε∞ in a finite field, with that spectrum's dispersion.", "check_against_measurements": {"summary": "Against measurements on dense films and bulk glasses of oxides and oxynitrides, this method's mean error, and its root-mean-square error in a change, were: density 1% low and 5% (45 cases); Young's modulus 18% low and 21% (29 cases); index 1% high and 3% (34 cases); dielectric constant κ 3% low and 37% (76 cases); Tauc gap 13% low and 23% (31 cases, and 1 with no value). Over amorphous materials of all sorts, they were 1% high and 2% for 50 bond lengths, and 1% high and 13% for 53 coordination numbers. No formation energy or thermal conductivity was compared.", "properties": {"density": {"bar": "met", "least_change_taken_as_resolved": "12%"}, "Young's modulus": {"bar": "missed, with an error in a change of 21% (23% among films), against a bar of 11% and 64% for predicting no change", "least_change_taken_as_resolved": "26%"}, "refractive index": {"bar": "missed, with an error in a change of 4.1% among films, against a bar of 3.5% and 19% for predicting no change", "least_change_taken_as_resolved": "7%"}, "dielectric constant κ": {"bar": "missed, with an error in a change of 37% (45% among films), against a bar of 15% and 90% for predicting no change", "least_change_taken_as_resolved": "57%"}, "Tauc gap": {"bar": "missed, with an error in a change of 23%, against a bar of 9% and 39% for predicting no change", "least_change_taken_as_resolved": "26%"}, "mean bond length": {"bar": "missed, with an error in a change of 2.7% among films, against a bar of 2% and 22% for predicting no change", "least_change_taken_as_resolved": "4%"}, "mean coordination number": {"bar": "missed, with an error in a change of 13% (15% among films), against a bar of 10% and 69% for predicting no change", "least_change_taken_as_resolved": "17%"}}}, "known_limit": "In the comparison with measurements, five of nine films with much La or Zr had a calculated κ of 1.6 to 1.8 times the measured one, though two of LaLuO₃ had a third too little. So a rise in κ that comes from adding either may not be real.", "atoms_in_the_cell": {"Ba": 18, "O": 60, "Zr": 21}, "density_g_per_cm3": 5.3, "youngs_modulus_gpa": 57.227, "mean_coordination": 6.103, "mean_bond_length_angstrom": 2.406, "formation_energy_ev_per_atom": -3.446, "static_dielectric_constant": 18.609, "refractive_index": 1.977, "tauc_gap_ev": 5.246, "bulk_modulus_gpa": 65.528, "shear_modulus_gpa": 21.126, "electronic_dielectric_constant": 3.786, "hse06_gap_between_levels_at_gamma_ev": 4.728, "failures": [], "structure_from_the_learned_potential": {"cubic_cell_side_angstrom": 11.88, "positions_angstrom": {"Ba": [[3.602, 5.484, 3.507], [6.318, 2.926, 9.558], [0.044, 3.987, 6.632], [5.979, 3.319, 1.528], [11.085, 7.358, 4.715], [7.717, 9.907, 6.18], [5.063, 9.054, 3.969], [2.194, 3.298, 11.446], [10.091, 2.856, 3.836], [5.05, 11.848, 1.532], [9.231, 9.158, 2.053], [9.68, 0.908, 0.445], [8.02, 6.911, 8.817], [7.027, 10.227, 10.622], [1.915, 1.26, 2.443], [10.217, 4.084, 10.931], [2.071, 11.828, 6.64], [4.906, 1.688, 5.269]], "O": [[10.537, 9.746, 5.85], [8.549, 4.988, 4.697], [3.173, 0.822, 11.862], [4.572, 4.459, 8.298], [0.099, 1.572, 11.408], [9.326, 10.46, 11.617], [0.641, 6.687, 6.997], [7.439, 1.157, 1.772], [9.944, 1.724, 9.376], [11.014, 8.236, 0.546], [4.607, 4.375, 11.071], [10.767, 3.534, 1.574], [2.836, 6.86, 11.357], [3.78, 9.75, 10.439], [9.678, 2.975, 6.456], [2.696, 7.981, 8.67], [2.205, 5.094, 9.212], [3.553, 7.886, 2.313], [0.433, 8.05, 10.213], [1.945, 3.934, 2.103], [9.69, 11.759, 2.861], [11.677, 4.81, 4.108], [6.618, 9.186, 8.353], [5.646, 4.037, 5.577], [7.213, 5.011, 7.449], [3.326, 6.036, 6.123], [5.466, 7.162, 11.256], [5.217, 6.926, 8.45], [4.298, 2.083, 2.932], [8.547, 6.688, 1.967], [6.417, 11.283, 4.168], [1.038, 9.627, 7.641], [1.984, 9.167, 0.682], [2.923, 10.683, 3.23], [4.254, 11.067, 8.183], [1.817, 8.246, 4.694], [11.389, 0.319, 7.481], [5.919, 6.781, 5.055], [1.877, 11.694, 9.39], [1.069, 2.58, 8.843], [4.079, 8.922, 6.43], [8.989, 11.111, 8.036], [0.828, 6.942, 2.331], [9.99, 8.544, 8.732], [2.623, 2.643, 6.349], [9.17, 0.302, 5.378], [0.363, 5.437, 11.875], [8.442, 7.851, 11.198], [5.665, 9.381, 1.074], [7.425, 2.38, 4.369], [7.398, 1.959, 7.337], [8.293, 8.134, 4.301], [5.786, 0.52, 10.751], [11.742, 9.791, 3.254], [11.531, 10.54, 9.854], [6.127, 5.82, 2.199], [7.685, 4.871, 11.361], [0.32, 0.78, 4.519], [3.895, 1.937, 9.096], [10.98, 5.381, 8.929]], "Zr": [[7.861, 0.596, 3.653], [4.065, 8.403, 0.4], [10.272, 8.967, 10.749], [7.69, 3.634, 6.086], [1.784, 9.154, 2.83], [9.298, 1.175, 7.497], [5.3, 5.692, 6.717], [0.942, 7.349, 0.336], [1.671, 9.662, 9.585], [0.256, 4.873, 2.137], [2.908, 3.315, 8.136], [7.516, 6.38, 3.758], [10.814, 10.169, 7.806], [3.916, 0.185, 10.116], [0.691, 6.419, 8.978], [10.881, 11.262, 4.458], [2.387, 7.75, 6.519], [7.237, 6.501, 0.428], [0.083, 0.972, 9.565], [4.659, 9.11, 8.345], [4.155, 5.933, 9.998]]}}, "structure_relaxed_by_dft": {"cubic_cell_side_angstrom": 11.877, "positions_angstrom": {"Ba": [[3.583, 5.542, 3.504], [6.281, 3.068, 9.545], [0.089, 4.062, 6.576], [5.822, 3.254, 1.388], [11.087, 7.388, 4.57], [7.787, 9.761, 6.077], [4.96, 9.05, 4.052], [2.131, 3.294, 11.424], [10.009, 2.885, 3.799], [5.174, 11.753, 1.51], [8.81, 9.193, 1.904], [9.743, 0.895, 0.491], [8.004, 6.891, 8.868], [7.371, 11.02, 9.776], [1.91, 1.206, 2.35], [10.176, 4.059, 10.926], [2.006, 11.816, 6.548], [4.866, 1.671, 5.214]], "O": [[10.609, 9.719, 5.826], [8.5, 4.919, 4.702], [3.191, 0.778, 0.056], [4.474, 4.501, 8.287], [0.173, 1.464, 11.436], [9.21, 10.504, 11.506], [0.621, 6.742, 7.013], [7.506, 1.267, 1.835], [9.96, 1.577, 9.401], [10.957, 8.337, 0.614], [4.487, 4.387, 11.047], [10.839, 3.452, 1.541], [2.761, 6.875, 11.384], [3.765, 9.74, 10.498], [9.726, 2.992, 6.425], [2.722, 7.959, 8.766], [2.108, 5.079, 9.209], [3.498, 7.885, 2.323], [0.361, 8.042, 10.239], [1.997, 3.95, 2.084], [9.639, 11.655, 2.829], [11.658, 4.788, 4.076], [6.719, 9.074, 8.282], [5.614, 4.033, 5.623], [7.169, 4.964, 7.517], [3.345, 6.19, 6.129], [5.393, 7.099, 11.276], [5.209, 6.936, 8.484], [4.302, 1.97, 2.898], [8.501, 6.621, 1.957], [6.469, 11.184, 4.1], [1.081, 9.58, 7.682], [1.955, 9.186, 0.659], [2.948, 10.712, 3.209], [4.865, 11.117, 8.518], [1.876, 8.353, 4.722], [11.459, 0.277, 7.481], [5.958, 6.822, 5.103], [1.987, 11.627, 9.342], [1.035, 2.54, 8.862], [3.99, 9.17, 6.6], [9.041, 11.095, 7.874], [0.827, 6.919, 2.357], [9.966, 8.563, 8.73], [2.592, 2.618, 6.357], [9.236, 0.331, 5.34], [0.284, 5.463, 0.009], [8.452, 7.774, 11.236], [5.704, 9.215, 1.249], [7.36, 2.307, 4.504], [7.501, 1.935, 7.441], [8.378, 8.054, 4.262], [5.804, 0.764, 10.906], [11.752, 9.761, 3.206], [11.554, 10.541, 9.861], [6.078, 5.756, 2.22], [7.619, 4.823, 11.347], [0.35, 0.705, 4.487], [3.866, 1.947, 9.141], [10.898, 5.376, 8.92]], "Zr": [[7.874, 0.584, 3.679], [4.086, 8.392, 0.411], [10.186, 8.966, 10.781], [7.665, 3.605, 6.131], [1.799, 9.183, 2.813], [9.419, 1.191, 7.413], [5.277, 5.704, 6.739], [0.865, 7.383, 0.373], [1.698, 9.621, 9.693], [0.282, 4.844, 2.115], [2.854, 3.285, 8.157], [7.487, 6.326, 3.752], [10.877, 10.111, 7.792], [3.979, 0.219, 10.183], [0.611, 6.426, 8.991], [10.887, 11.199, 4.384], [2.344, 7.871, 6.589], [7.173, 6.463, 0.426], [0.113, 0.881, 9.584], [4.749, 9.107, 8.465], [4.042, 5.969, 9.981]]}}, "run_times": ["melt and quench on the learned potential PET-MAD-S 1.6 (with VASP's single points, to correct its pressure), 6 runs (99 atoms): 7,254 to 11,470 s each on 4 vCPUs (AMD EPYC).", "r²SCAN+rVV10 relaxation in VASP, 6 runs (99 atoms): 393 to 2,442 s each on 16 vCPUs (AMD EPYC, Intel Xeon).", "r²SCAN response to a field in VASP, 4 runs (99 atoms): 1,418 to 8,792 s each on 16 vCPUs (AMD EPYC, Intel Xeon).", "r²SCAN+rVV10 force constants in VASP, 4 runs (99 atoms): 804 to 1,635 s each on 16 vCPUs (AMD EPYC, Intel Xeon).", "r²SCAN+rVV10 elastic constants in VASP, 6 runs (99 atoms): 1,224 to 1,883 s each on 16 vCPUs (AMD EPYC, Intel Xeon).", "HSE06 levels in VASP, 4 runs (99 atoms): 364 to 576 s each on 16 vCPUs (AMD EPYC, Intel Xeon).", "r²SCAN optical spectrum in VASP, 4 runs (99 atoms): 849 to 2,268 s each on 16 vCPUs (AMD EPYC, Intel Xeon)."]}